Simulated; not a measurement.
{"formula": "ScZr4Ru5", "space_group": "P4/mmm", "property": "orbital make-up of the electronic states", "method": {"name": "r²SCAN, with Löwdin's projections of the states", "program": "our DFT code", "known_error": "In our tests on 61 crystals, our DFT code and VASP agreed within 0.05 eV on a centre and 1 point on a share nine times in ten, but another choice of orbitals often changes a share by 10 to 60% of itself, and typically moves a centre by 0.1 eV, or by 0.3 for an early metal's d and 0.7 for a metal's p."}, "notes": ["Our DFT code projects the states on free atoms' orbitals, made orthogonal by Löwdin's method, and our own script averages over energy, so counts and shares are approximate.", "A shell's centre is the mean energy of the middle 80% of its filled states, over all its element's atoms, and its marks are the means around their 10% and 90% points. Its count includes its share of the bonds, so a formally empty shell has one too.", "Energies are from the Fermi level, and states are counted down to −12 eV, or −17 for Sc 3d and Zr 4d. A shell may have gaps between its marks, so its centre is a mean and needn't be a level. Weight in a distant band can pull a mark far out, and the centre too.", "Densities of states are of both spins, and are converged to about 5%, except beside narrow peaks and in dips. Those at the Fermi level are averaged over about 0.1 eV, so beside a steep edge they take in its tail.", "The rest of the states lies in shells that aren't named, such as most elements' outer s, or in no orbital, as between the atoms. Most metals' empty p shells aren't projected on, so their neighbours' counts and shares take in part of that weight.", "The d shell of Sc is wide enough to take in part of the neighbours' states, so its weight in the filled states and at the Fermi level can be too high."], "structure": {"cell": {"a": 3.25, "c": 16.244}, "sites": [["Sc", "1a", 0, 0, 0], ["Zr", "2g", 0, 0, 0.1961], ["Zr", "2g", 0, 0, 0.3989], ["Ru", "1d", 0.5, 0.5, 0.5], ["Ru", "2h", 0.5, 0.5, 0.1015], ["Ru", "2h", 0.5, 0.5, 0.3001]], "relaxed_in": "r²SCAN", "starting_structure": "a calculated one from the Open Quantum Materials Database"}, "values": {"filled_shells": {"Sc 3d": {"electrons_per_atom": 1.8, "centre_eV": -2.03, "lower_mark_eV": -3.6, "upper_mark_eV": -0.6}, "Zr 4d": {"electrons_per_atom": 2.9, "centre_eV": -2.74, "lower_mark_eV": -4.2, "upper_mark_eV": -0.9}, "Ru 4d": {"electrons_per_atom": 7.4, "centre_eV": -2.44, "lower_mark_eV": -3.9, "upper_mark_eV": -1.2}}, "states_at_the_fermi_level_per_eV_per_atom": 0.26, "mean_states_per_eV_per_atom_in_ranges_from_the_fermi_level": {"−1.5 to 0 eV": 0.77, "−0.3 to 0 eV": 0.3, "0 to 0.3 eV": 0.24, "0 to 1.5 eV": 0.66}, "shares_at_the_fermi_level_percent": {"Ru 4d": 35, "Zr 4d": 31, "Sc 3d": 8, "the rest": 26}, "states_at_the_fermi_level_per_eV_per_atom_of_its_element": {"Sc 3d": 0.21, "Zr 4d": 0.2, "Ru 4d": 0.18}}, "ground_state": {"method": "r²SCAN", "program": "our DFT code", "energy_above_hull_meV_per_atom": 9, "magnetic_order": "none"}, "notes_on_the_results": {"notes": ["Within 1.5 eV of the Fermi level the density of states, per eV and atom and averaged over about 0.1 eV, is highest (1.65) at the lower end of that range. Within 1.5 eV of the Fermi level it is lowest (0.22) at +0.35 eV."]}, "run_times": {"this_property": ["Our DFT code, r²SCAN single point with density of states (10 atoms, 363 k-points, 1,600-point k-mesh for the density of states): 17 s on 16 vCPUs (AMD EPYC)."]}}